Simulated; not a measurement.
{"formula": "GdN", "space_group": "Fm-3m", "property": "a lanthanide's 4f levels, the gap with them, and whether a valence holds", "method": {"name": "r²SCAN+U on the 4f shell, starting from the crystal as relaxed in r²SCAN", "program": "our DFT code", "settings": {"U": 5, "valence": 3}, "run_in": "r²SCAN+U, with Gd³⁺ and U = 5 eV", "in_general": "The crystal is recalculated, unmoved, with U on the 4f electrons, their spins usually parallel, without spin–orbit coupling or multiplets. Gaps are mostly too narrow: at U = 5 eV, EuO gets 0.3 eV in its measured cell, against 0.9 measured (Steeneken, arXiv:1203.6771), and less if relaxed without U. Trivalent ions' 4f levels lie 1.5 to 2.5 eV too low against anions' states, which widens Ce³⁺'s gaps. Our DFT code or VASP gives the states and their weights on the 4f shell, and our own scripts steer the shell to its valence and read the levels from those weights.", "caveats": ["The U of 5 eV was chosen here among published values, partly by the measured gaps of the lanthanides' sesquioxides, which may have included this crystal."]}, "values": {"band_gap_with_the_4f_electrons_by_r²SCAN+U_in_eV": 0, "position_of_the_highest_filled_4f_level_by_r²SCAN+U_in_eV": -6.1, "position_of_the_lowest_empty_4f_level_by_r²SCAN+U_in_eV": 5.5, "whether_the_4f_shell_keeps_its_valence_in_r²SCAN+U": true}, "structure": {"cell": {"a": 4.974}, "sites": [["Gd", "4a", 0, 0, 0], ["N", "4b", 0.5, 0.5, 0.5]], "relaxed_in": "r²SCAN", "starting_structure": "a measured one from the Crystallography Open Database"}, "notes_on_the_results": {"notes": ["4f levels: our DFT code calculated the crystal again in r²SCAN+U, with U − J = 5 eV on Gd's 4f electrons, which are in the valence, without spin–orbit coupling and without moving an atom. It started Gd as Gd³⁺, 4f⁷, with all 4f spins parallel.", "The shell keeps that count. Its empty orbitals take 0.04 electrons more, by mixing with the neighbours' states.", "The highest filled 4f level is centred 6.1 eV below the Fermi level, and the lowest empty one 5.5 eV above the Fermi level.", "Band gap with the 4f electrons: none.", "The spin moment on Gd is 6.96 μB, and the net spin moment 7.00 μB per formula unit."]}, "run_times": {"this_calculation": ["Our DFT code, r²SCAN+U ground state (2 atoms, 8×8×8 k-mesh, spin-polarised): 2 s on 16 vCPUs (AMD EPYC)."]}}